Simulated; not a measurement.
{"step": "CH2C(OH)CHCO* → CH2C(O)CHCO* + H*", "face": "Ru(0001)", "about": "Part of a network of reactions for the thermal atomic layer deposition of Ru on itself. The slab was cut from the crystal at rev-vdW-DF2's lattice (a = 2.711, c = 4.276 Å), and is 6.4 Å thick, with its lowest 50% of atoms held. In rev-vdW-DF2's tests of this slab with Cl, CO and an adatom, a finer k-mesh than the energies' moved an energy of adsorption by up to 0.01 eV (0.5%), a wider cell (where the site was the same) by 0.01 eV (0.6%), and more held layers by 0.07 eV (3.3%), where the percentages are of those energies' mean size.", "method": "Plane-wave PAW DFT in our DFT code. rev-vdW-DF2 made the structures and vibrations, from starts that learned potentials proposed, and r²SCAN+rVV10, optB88-vdW and RPBE are single points on those structures. optB88-vdW is close kin to rev-vdW-DF2, so their agreement shows little, and RPBE has no dispersion, so it binds large fragments too weakly. A star marks what is adsorbed. Each fragment is alone in its cell on a clean face, where a film that grows is crowded and rough. Energies are electronic, with no zero-point energy unless they say so. The slab is Ru64, with its lowest 32 atoms held, in a cell of 1.02 nm² by 22.5 Å, with a dipole correction. Its k-mesh is 2×2 shifted for structures and 3×3 shifted for energies, which are extrapolated from a Gaussian smearing of 0.2 eV. Each energy had a search for lower electronic states. rev-vdW-DF2's also tested for a magnet, and the other methods have spin only where it found one. Wavenumbers are with the slab held still, so by the reduced mass the stretch of a bond to one of its atoms is too low, by up to about half where that atom is much the lighter. Reactants and products are each at their lowest found, and apart, from runs that aren't among those timed here. Free molecules and solids were relaxed in rev-vdW-DF2 too, in cells and meshes of their own, and each method has one cutoff for them and the slab. Atoms count as bonded within 1.22 times the sum of their covalent radii plus 0.1 Å, and hollows of different stacking aren't told apart.", "search": "The learned potential PET-MAD began 18 scans and 40 guesses with the bonds half made, and refined the lowest, which it also tried at 24 other places. Another learned potential climbed from 32 copies of the lowest tops. DFT tried 4 of the lowest paths, and a lower one may exist. Moves between sites and conformers are taken to be faster than the step. One calculator jumped between all these structures, which is the likely cause of any warning on its trajectory's energy.", "known_errors": ["Against 15 barriers of small molecules on Ru, Rh, Ir and NiAl, derived from measurements (three are those of functionals that match molecular beams, one of them RPBE), the mean absolute error was 0.41 eV (46% of the mean size) in rev-vdW-DF2, 0.50 (55%) in r²SCAN+rVV10, 0.35 (39%) in optB88-vdW and 0.16 (18%) in RPBE. On average rev-vdW-DF2 put the 7 from the gas 0.56 eV (77%) too low, the 5 splittings on the surface 0.29 eV (31%) too low and the 3 recombinations 0.28 eV (22%) too high. In rev-vdW-DF2, 29 differences between them of over 0.2 eV (0.87 on average) were 58% off, and 86% had the right sign. So rev-vdW-DF2 missed our pass mark (0.2 eV and 25%, with differences under 50% off and 85% right in sign). RPBE met it. Trends between faces are barely tested. No measured case had a halogen, a precursor or a large ligand, or was on Mo or a silicide.", "A random 162 steps were searched again on PET-MAD alone, about three times as hard and from another seed. In rev-vdW-DF2 its top was over 0.1 eV lower (about 14% of a typical barrier) in 24, and that much higher in 11. Only 10 of the lower ones were converged saddles that lead to the products, and those were at most 0.5 eV lower.", "As a test of the program alone, VASP made r²SCAN+rVV10 single points on the same structures for 1099 steps of smaller fragments without spin. Its barriers differed from our DFT code's by a mean 0.004 eV (0.6% of their mean size), and by at most 0.03."], "outcome": "The top is a saddle that was converged on DFT's forces, with a negative curvature along its mode. DFT relaxations from its two sides gave the structures before and after it. Those could stop at 0.05 eV/Å, so either may be a shelf and no true minimum.", "top_above_the_reactants_eV": {"rev-vdW-DF2": 0.48, "r²SCAN+rVV10": 0.51, "optB88-vdW": 0.51, "RPBE": 0.5, "range": "0.03 eV, 6% of their mean size (0.03 eV without RPBE)"}, "top_above_the_free_molecule_eV": {"rev-vdW-DF2": -3.06, "r²SCAN+rVV10": -3.49, "optB88-vdW": -2.86, "RPBE": -1.24, "range": "2.25 eV, 85% of their mean size (0.63 eV without RPBE)", "signs": "agree"}, "reaction_energy_eV": {"rev-vdW-DF2": -0.54, "r²SCAN+rVV10": -0.61, "optB88-vdW": -0.54, "RPBE": -0.53, "range": "0.08 eV, 14% of their mean size (0.07 eV without RPBE)", "signs": "agree"}, "rates": {"about": "By transition-state theory, at kT/h over the highest in free energy of the top and the two sides, with no tunnelling, diffusion or count of equivalent paths. Where two fragments meet, a constant is per site, and is to be multiplied by both coverages. The adsorbate's atoms vibrate harmonically on a rigid slab, with imaginary modes and those under 50 cm⁻¹ raised to that, which understates the entropy of what is loosely bound.", "°C": [200, 300, 400], "forward": {"rev-vdW-DF2_zero_point_change_to_the_top_eV": -0.18, "rev-vdW-DF2_prefactor_over_the_top_at_300_°C_per_s": "4.2e+12", "log10_rate_constant_per_s": {"rev-vdW-DF2": [9.4, 10.0, 10.4], "r²SCAN+rVV10": [9.1, 9.7, 10.2], "optB88-vdW": [9.1, 9.7, 10.2], "RPBE": [9.2, 9.8, 10.3], "range": [0.3, 0.3, 0.2], "range_without_RPBE": [0.3, 0.3, 0.2]}}, "backward": {"rev-vdW-DF2_zero_point_change_to_the_top_eV": -0.05, "rev-vdW-DF2_prefactor_over_the_top_at_300_°C_per_s": "9.6e+12", "log10_rate_constant_per_s": {"rev-vdW-DF2": [2.5, 4.4, 5.7], "r²SCAN+rVV10": [1.5, 3.6, 5.0], "optB88-vdW": [2.3, 4.2, 5.5], "RPBE": [2.4, 4.3, 5.7], "range": [1.0, 0.8, 0.7], "range_without_RPBE": [1.0, 0.8, 0.7]}}, "from_the_gas": {"about": "Of an ideal gas that is trapped at every collision, and then either leaves or takes this step, on 15 sites a nm².", "collisions_per_site_and_s_at_10_Pa": [8800.0, 8000.0, 7400.0], "log10_chance_per_collision": {"rev-vdW-DF2": [0.0, 0.0, 0.0], "r²SCAN+rVV10": [0.0, 0.0, 0.0], "optB88-vdW": [0.0, 0.0, 0.0], "RPBE": [0.0, 0.0, 0.0], "range": [0.0, 0.0, 0.0], "range_without_RPBE": [0.0, 0.0, 0.0]}}}, "in_rev-vdW-DF2": {"apart": {"CH2C(OH)CHCO*": "C to 1 Ru (×3); O to 1 Ru (×2); C to 3 Ru", "CH2C(O)CHCO*": "C to 1 Ru (×2); O to 1 Ru (×2); C to 3 Ru", "H*": "H to 3 Ru"}, "along_the_path": {"before": {"eV_against_the_top_on_the_structures_mesh": -0.37, "parting_O5–H6_Å": 0.99, "bonded": "C to 1 Ru (×2); O to 1 Ru (×2); C to 3 Ru"}, "top": {"eV_against_the_top_on_the_structures_mesh": 0.0, "parting_O5–H6_Å": 1.32, "bonded": "C to 1 Ru (×2); O to 1 Ru (×2); H to 1 Ru; C to 3 Ru"}, "after": {"eV_against_the_top_on_the_structures_mesh": -1.01, "parting_O5–H6_Å": 3.32, "bonded": "C to 1 Ru (×2); O to 1 Ru (×2); H to 3 Ru; C to 3 Ru"}}, "at_the_top": {"bonds_to_the_slab_Å": {"C1–Ru(s)": [2.23], "O5–Ru(s)": [2.15], "H6–Ru(s)": [1.97], "C7–Ru(s)": [2.18], "C9–Ru(s)": [2.09, 2.38, 2.39], "O10–Ru(s)": [2.1]}, "own_bonds_Å": {"C1–C4": 1.44, "C4–O5": 1.35, "C4–C7": 1.45, "C7–C9": 1.45, "C9–O10": 1.3}, "bader_charge_e": -0.92, "bader_charges_e": {"C1": -0.14, "C4": 0.53, "O5": -1.02, "C7": -0.12, "C9": 0.46, "O10": -1.02}, "work_function_eV": {"clean": 5.3, "with_it": 5.0}, "d_band_centre_of_the_bonded_atoms_when_clean_eV": -1.46, "largest_move_of_a_slab_atom_Å": 0.16, "wavenumbers_cm-1": "1288i 126 152 190 257 303 346 367 392 407 469 560 585 612 680 789 844 896 898 980 1020 1077 1160 1261 1294 1356 1419 2998 3046 3080", "structure_Å": "C1 0.00 0.00 2.26; H2 0.81 -0.60 2.68; H3 -0.07 1.01 2.69; C4 -1.26 -0.69 2.14; O5 -1.25 -2.04 2.10; H6 -2.40 -2.41 1.56; C7 -2.54 -0.02 2.15; H8 -2.64 0.90 2.75; C9 -3.76 -0.68 1.71; O10 -4.90 -0.17 2.06; Ru(s) 0.29 0.25 0.07; Ru(s) -1.03 -2.14 -0.04; Ru(s) -3.74 -2.09 0.16; Ru(s) -2.42 0.30 0.00; Ru(s) -5.17 0.25 0.02"}}, "notes": ["No barrier was sought between the gas and its adsorbed state."], "run_times": ["a search for a fragment's poses with the learned potential PET-MAD (74 atoms): 206 s on 16 vCPUs (AMD EPYC).", "a search for a step's saddles with the learned potential PET-MAD (74 atoms): 273 s on 16 vCPUs (AMD EPYC).", "rev-vdW-DF2 search for a saddle and its ends in our DFT code, with the learned potential PET-MAD choosing the steps, 2 runs (74 atoms): 310 to 532 s each on 16 vCPUs (AMD EPYC).", "rev-vdW-DF2 relaxation of a slab in our DFT code (64 atoms): 29 s on 16 vCPUs (AMD EPYC).", "rev-vdW-DF2 single point on a slab in our DFT code, with a search for lower electronic states, 3 runs (64 to 74 atoms): 16 to 310 s each on 16 vCPUs (AMD EPYC).", "r²SCAN+rVV10 single point on a slab in our DFT code, with a search for lower electronic states, 2 runs (64 to 74 atoms): 130 to 145 s each on 16 vCPUs (AMD EPYC).", "optB88-vdW single point on a slab in our DFT code, with a search for lower electronic states, 2 runs (64 to 74 atoms): 32 to 45 s each on 16 vCPUs (AMD EPYC).", "RPBE single point on a slab in our DFT code, with a search for lower electronic states, 2 runs (64 to 74 atoms): 24 to 30 s each on 16 vCPUs (AMD EPYC).", "searches for saddles and their ends with a learned potential, and not DFT (74 atoms): 16 s on one shared H100.", "rev-vdW-DF2 force constants of an adsorbate by finite differences in our DFT code, 2 runs (74 atoms): 304 to 349 s each on 16 vCPUs (AMD EPYC)."]}